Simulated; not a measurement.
{"formula": "Cs3Sb2Br9", "space_group": "P-3m1", "property": "Mössbauer parameters", "of": {"nucleus": "121Sb"}, "method": {"name": "r²SCAN+rVV10", "program": "dft", "known_error": "In our tests its isomer shifts missed 16 measured ones by 0.5 mm/s on average, and its quadrupole couplings missed 83 measured ones of various elements, three of them Sb's, by 10% in the median."}, "notes": ["The parameters are for atoms at rest. Velocities are for the γ ray of 37.13 keV. The coupling is eQVzz, for the ground level's tabulated quadrupole moment Q of −543 mb (Stone, IAEA, INDC(NDS)-0833, 2021).", "The isomer shift is against InSb, from the density at the nucleus by a straight line that is fitted to the measured shifts of 16 sites. In our tests that line put InSb itself at +0.47 mm/s, and not at zero. How well it ranks similar crystals hasn't been tested.", "Spin–orbit coupling is left out, which can move the gradients at and beside Sb. In our tests it moved some heavy elements' by next to nothing, and Bi's in Bi₂Se₃ by over half.", "The remaining notes are on the crystal's structure and ground state.", "The gap of a halide in r²SCAN+rVV10 is typically 25 to 35% too narrow, by our tests.", "With spin–orbit coupling a gap in r²SCAN+rVV10 is usually too narrow, so it needn't be nearer the real one than the gap without."], "values": {"sites": {"Sb": {"isomer_shift_mm_per_s": -8.65, "quadrupole_coupling_mm_per_s": 1.74, "Vzz_1e21_V_per_m2": -3.97, "asymmetry": 0, "Vzz_axis": "along c"}}}, "structure": {"cell": {"a": 7.829, "c": 9.668}, "sites": [["Cs", "1a", 0, 0, 0], ["Cs", "2d", "1/3", "2/3", 0.3305], ["Sb", "2d", "1/3", "2/3", 0.8087], ["Br", "3e", 0.5, 0, 0], ["Br", "6i", 0.1676, 0.8324, 0.6602]], "relaxed_in": "r²SCAN+rVV10", "starting_structure": "a measured one from the Crystallography Open Database"}, "ground_state": {"method": "r²SCAN+rVV10", "program": "dft", "energy_above_hull_meV_per_atom": 0, "magnetic_order": "none"}, "notes_on_the_results": {"notes": ["By Löwdin's projections, Sb's valence shell holds 1.93 s and 2.18 p electrons, of which the p orbital along the axis of Vzz holds 0.75 electrons, and the two across it 0.71 each on average. These counts move charge from anions to cations, so they compare only between sites with like neighbours, and to about 0.03 electron. In our tests an imbalance of under 0.2 electron followed the gradient poorly. In a few test crystals an s electron was worth about −19 mm/s of shift, and a p electron +1."]}, "run_times": {"this_property": ["r²SCAN+rVV10 single point with electric field gradients (14 atoms, 100 k-points): 16 s on 4 vCPUs (AMD EPYC).", "r²SCAN+rVV10 single point (14 atoms, 100 k-points): 25 s on 4 vCPUs (AMD EPYC).", "Together these used 2.7 vCPU-minutes."]}}